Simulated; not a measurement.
{"formula": "PuOI", "space_group": "P4/nmm", "property": "a calculation that gave no result", "of": {"calculation": "a vacancy", "settings": {"element": "I"}}, "method": {"name": "a vacancy, for the crystal as relaxed in r²SCAN+rVV10", "program": "dft"}, "notes": ["The remaining notes are on the crystal's structure and ground state.", "A partly filled 5f shell has several states in r²SCAN, and a calculation can end in one that is up to 0.1 eV per atom above the lowest, with another gap and another ranking of the magnetic orders.", "r²SCAN puts the filled 5f levels of plutonium too high and the empty ones too low, so the real gap may be much wider than r²SCAN's, as it was by 1.5 to 2 eV in our tests of three dioxides.", "r²SCAN+rVV10 can choose the wrong magnetic order, or give one to a crystal that really has none."], "caution": "The crystal's structure or ground state is in some doubt; see the notes after the results.", "structure": {"origin_choice": 2, "cell": {"a": 4.023, "c": 9.187}, "sites": [["Pu", "2c", 0.25, 0.25, 0.129], ["O", "2a", 0.75, 0.25, 0], ["I", "2c", 0.25, 0.25, 0.6699]], "relaxed_in": "r²SCAN+rVV10", "starting_structure": "a measured one from the Crystallography Open Database"}, "ground_state": {"method": "r²SCAN+rVV10", "program": "dft", "energy_above_hull_meV_per_atom": 0, "magnetic_order": "antiferromagnetic"}, "notes_on_the_results": {"notes": ["The calculation didn't finish.", "The remaining notes are on the crystal's structure and ground state.", "The ground state's moments on plutonium are the spins alone, without the orbital moments that spin–orbit coupling brings. The real moments on plutonium, and their order, may be quite different, or they may vanish.", "In its magnetic order, a distortion shifts atoms by up to 0.01 Å, which is averaged out in the structure that is given.", "The ground state's band edges weren't searched for again with spin–orbit coupling, so its gap with that may be too wide."]}, "run_times": {"this_calculation": ["The learned potential PET-OMat, relaxations of a supercell with a vacancy (71 atoms, 1 defect position): 34 s on 16 vCPUs (AMD EPYC).", "r²SCAN+rVV10 relaxation in a fixed cell, with its SCF unconverged (71 atoms, 6 k-points, spin-polarised): 27 min on 16 vCPUs (Intel Xeon).", "r²SCAN+rVV10 relaxation in a fixed cell, unfinished (71 atoms, 6 k-points, spin-polarised): 5.0 h on 32 vCPUs (Intel Xeon).", "r²SCAN+rVV10 single point, 2 runs (24 atoms, spin-polarised): 3.5 min (72 k-points) and 15 min (18 k-points) on 16 vCPUs.", "Together these used 172 vCPU-hours."]}}